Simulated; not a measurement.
{"material": "amorphous Si₈₇Mg₁₃ oxynitride with 80% N", "nominal_atomic_percent": {"Mg": 5.57, "N": 45.75, "O": 11.44, "Si": 37.25}, "how_its_cells_were_made": "The learned potential PET-MAD-S 1.6 cooled 6 melts of about 100 atoms (starting temperature 3800 to 4300 K) at 83 to 95 K/ps, with its pressure corrected to DFT's, to 45% of their starting temperature, and then to 300 K in a few ps. VASP, in r²SCAN+rVV10 without spin, then relaxed each glass's atoms and volume at 0 K. Springs kept the hot anions from pairing. So fast a quench leaves more disorder than a real glass has, and the composition may really crystallise or unmix.", "cell": "Number 3 of 6. One cell's values scatter about the glass's.", "atoms_in_the_cell": {"Mg": 6, "N": 46, "O": 11, "Si": 37}, "structure": {"method": "A learned potential's quench, last relaxed in r²SCAN+rVV10 by our DFT code.", "cubic_cell_side_angstrom": 10.373, "positions_angstrom": {"Mg": [[0.57, 6.17, 4.79], [0.91, 7.66, 1.58], [9.84, 6.06, 10.24], [7.78, 4.14, 10.26], [4.31, 4.01, 5.49], [4.95, 5.35, 2.21]], "N": [[0.98, 9.47, 7.8], [3.6, 7.9, 3.63], [2.72, 1.51, 8.0], [6.72, 1.32, 0.92], [5.12, 5.63, 4.34], [4.71, 8.05, 5.85], [0.02, 8.06, 10.08], [2.74, 10.15, 5.67], [6.11, 4.14, 8.59], [0.98, 2.13, 6.01], [0.54, 0.63, 4.31], [4.3, 5.34, 7.05], [7.09, 7.79, 4.3], [10.35, 4.09, 2.5], [1.6, 4.3, 7.63], [5.55, 2.46, 6.02], [9.54, 1.25, 2.21], [4.45, 2.2, 9.98], [1.41, 5.76, 0.75], [1.17, 9.51, 2.18], [5.56, 7.2, 8.69], [8.98, 0.57, 6.55], [9.65, 4.33, 9.18], [5.92, 4.07, 0.95], [3.71, 9.22, 8.11], [7.97, 5.11, 4.12], [5.41, 9.58, 10.0], [2.14, 6.79, 8.51], [9.94, 6.69, 7.9], [5.22, 2.4, 3.11], [9.83, 6.88, 3.1], [5.28, 10.23, 4.54], [9.03, 2.63, 4.58], [5.52, 7.31, 1.43], [6.57, 9.31, 6.9], [1.49, 2.9, 0.13], [3.02, 4.15, 2.35], [2.39, 6.21, 5.57], [8.75, 9.84, 8.7], [9.66, 5.02, 6.16], [3.33, 2.17, 4.58], [7.06, 6.12, 6.55], [3.15, 7.87, 0.44], [6.65, 1.34, 8.38], [2.63, 0.16, 10.32], [0.18, 1.8, 8.43]], "O": [[3.82, 5.08, 9.95], [2.56, 1.52, 2.22], [7.84, 3.14, 2.35], [9.04, 9.43, 3.56], [7.84, 3.37, 6.77], [3.95, 9.77, 2.05], [8.89, 2.25, 10.36], [7.68, 7.74, 10.09], [8.47, 5.52, 1.16], [8.6, 9.79, 0.89], [9.35, 7.63, 5.56]], "Si": [[2.77, 1.77, 9.77], [3.85, 9.24, 4.76], [4.15, 8.14, 1.96], [8.5, 3.99, 5.41], [10.29, 2.82, 9.71], [5.77, 5.71, 7.77], [3.5, 2.66, 2.91], [5.06, 1.59, 4.68], [3.67, 9.27, 9.83], [7.62, 0.11, 7.57], [6.06, 7.9, 10.28], [6.7, 6.12, 4.76], [2.47, 0.02, 1.65], [9.34, 2.75, 2.91], [5.78, 0.95, 9.89], [6.22, 8.94, 5.25], [8.4, 1.02, 0.99], [8.8, 6.51, 6.62], [6.45, 2.78, 7.4], [2.66, 5.68, 7.21], [10.05, 0.24, 7.91], [4.96, 3.88, 9.95], [10.36, 4.95, 7.78], [6.34, 2.71, 1.88], [10.31, 10.29, 2.95], [3.89, 6.71, 4.92], [0.73, 7.86, 8.52], [9.89, 1.45, 5.41], [1.98, 1.2, 5.01], [8.8, 7.93, 4.0], [1.47, 2.57, 7.52], [5.15, 8.47, 7.56], [2.68, 6.31, 10.1], [9.08, 5.4, 2.65], [2.54, 10.19, 7.4], [8.9, 8.82, 10.03], [1.55, 4.2, 1.47]]}}, "density": {"method": "The volume that VASP's r²SCAN+rVV10 gave after the learned potential's quench.", "known_error": "It was 4% from the measured density (root mean square) in 45 oxide glasses and dense films.", "g_per_cm3": 2.98}, "thermal_conductivity": {"method": "Calculated by the harmonic theory of Allen and Feldman, in r²SCAN+rVV10 without spin, by our plane-wave PAW DFT code. That relaxed the cell's atoms again at its volume, to 0.003 eV/Å, and found its force constants by perturbation theory, at 500 eV and Γ. They were interpolated to 4×4×4 wavevectors, with the long-ranged forces of the Born charges. A mode's diffusivity sums its couplings to the others by the heat flux, and we gave that sum's delta function a Gaussian's standard deviation of 1.7 meV, which is four spacings of the lower half of the modes. The modes have Bose–Einstein statistics, and the structure is frozen at every temperature. Anharmonicity, the long free paths of sound waves, any electrons' heat and a film's interfaces are left out.", "known_error": "It usually reads low, and it failed its check on films. For about 55 bulk oxide glasses at room temperature, it gave a median 0.8 of the measured value, and 0.65 to 1.1 for eight in ten. About a quarter of those were measured as diffusivities, which we multiplied by our own heat capacities. For 19 oxide and nitride films the median was 0.8 too, but that range was 0.5 to 1.6, and it predicted the changes between one laboratory's films no better than assuming none. In–Zn and In–Ga–Zn oxides read 0.45 to 0.75, and no oxide of Hf or Zr could be checked. Other temperatures are nearly unchecked, and the cold values can be much lower still, as Si₃N₄'s was at 100 K.", "cautions": ["Some of these results are doubtful; see the notes after them."], "at_300_k_w_per_m_k": 1.39, "along_x_y_and_z_at_300_k_w_per_m_k": [1.35, 1.45, 1.37], "by_temperature_w_per_m_k": {"100 K": 0.504, "150 K": 0.822, "200 K": 1.07, "250 K": 1.25, "300 K": 1.39, "400 K": 1.57, "500 K": 1.69, "600 K": 1.76}, "notes_on_the_results": {"cautions": ["In this cell, the Bragg reflections are near or over our limit for a glass, so there may be some crystalline order.", "In this cell, halving or doubling the Gaussian changes the value at 100 K by 17%."]}}, "dielectric_response": {"method": "Perturbation theory in r²SCAN+rVV10 by our DFT code, on a shifted 2×2×2 mesh, with the ions' part from the harmonic modes at Γ. One soft mode can dominate that part in a cell.", "known_error": "These weren't themselves checked against measurements. In 356 oxide cells both constants were a median 2% above those of a method in VASP, whose static constant erred by about 25% against measured oxides. That one was 1.6 to 1.8 times too high for five of nine films with much La or Zr, and only 0.4 to 0.6 of the four highest measured constants, those of Nb₂O₅, SrTa₂O₆, LaLuO₃ and a bismuth borate.", "electronic_dielectric_constant": 3.78, "static_dielectric_constant": 8.27, "mean_born_charges_e": {"Mg": 2.09, "N": -2.39, "O": -2.04, "Si": 3.23}}, "run_times": ["r²SCAN+rVV10 relaxation, perturbation theory with a field and Allen–Feldman sums in our DFT code (100 atoms): 366 s on 16 vCPUs (AMD EPYC)."]}